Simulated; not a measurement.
{"formula": "CoHPO3·H2O", "space_group": "Pca2_1", "property": "electric field gradients and quadrupole couplings", "method": {"name": "r²SCAN+U+rVV10 (U = 2.3 eV on Co)", "program": "dft", "known_error": "In our tests on 74 crystals, none a known magnet or with a U, 83 quadrupole couplings lay typically 10% from the measured ones, but small ones can be far off, and in four salts with nearly degenerate d orbitals Fe's Mössbauer splittings were mostly 1.6 to 3 times too large."}, "notes": ["The gradients are for atoms at rest. Vzz is the tensor's principal value of largest size. A coupling is the size of eQVzz/h, for the isotope's tabulated quadrupole moment Q (Stone, IAEA, INDC(NDS)-0833, 2021). A site's number counts its element's sites in the structure's order.", "The gradients are those of the magnetic state, whose order, uneven filling of the orbitals or slight distortion can give a site a gradient or an asymmetry that the structure's symmetry forbids. Where it makes a site's atoms differ, the largest is given. An NQR line leaves out the hyperfine field of that order, which would split it.", "Our tests had no ²H. Where water or a CH₃, NH₃ or NH₄ group turns, a measured coupling is an average, and can be far smaller.", "The remaining notes are on the crystal's structure and ground state.", "In our tests on oxides, the gap in r²SCAN with a U missed measured ones by 0.5 eV on average, and was about as often too wide as too narrow.", "r²SCAN+U+rVV10 can choose the wrong magnetic order, or give one to a crystal that really has none."], "caution": "Some of these results are doubtful; see the notes after them.", "values": {"sites": {"Co1": {"Vzz_1e21_V_per_m2": 9.76, "asymmetry": 0.14, "Vzz_axis": "at 67° to its shortest bond (to O)", "isotope": "59Co", "quadrupole_coupling_size_MHz": 99.2, "highest_NQR_line_MHz": 21.2}, "Co2": {"Vzz_1e21_V_per_m2": 9.92, "asymmetry": 0.34, "Vzz_axis": "at 61° to its shortest bond (to O)", "isotope": "59Co", "quadrupole_coupling_size_MHz": 101, "highest_NQR_line_MHz": 21.3}, "H1": {"Vzz_1e21_V_per_m2": 1.76, "asymmetry": 0.02, "isotope": "2H", "quadrupole_coupling_size_MHz": 0.122, "highest_NQR_line_MHz": 0.092}, "H2": {"Vzz_1e21_V_per_m2": 3.23, "asymmetry": 0.09, "isotope": "2H", "quadrupole_coupling_size_MHz": 0.223, "highest_NQR_line_MHz": 0.173}, "H3": {"Vzz_1e21_V_per_m2": 3.1, "asymmetry": 0.12, "isotope": "2H", "quadrupole_coupling_size_MHz": 0.214, "highest_NQR_line_MHz": 0.167}, "H4": {"Vzz_1e21_V_per_m2": 2.74, "asymmetry": 0.11, "isotope": "2H", "quadrupole_coupling_size_MHz": 0.19, "highest_NQR_line_MHz": 0.148}, "H5": {"Vzz_1e21_V_per_m2": 3.26, "asymmetry": 0.11, "isotope": "2H", "quadrupole_coupling_size_MHz": 0.225, "highest_NQR_line_MHz": 0.175}, "H6": {"Vzz_1e21_V_per_m2": 1.67, "asymmetry": 0.01, "isotope": "2H", "quadrupole_coupling_size_MHz": 0.115, "highest_NQR_line_MHz": 0.087}, "P1": {"Vzz_1e21_V_per_m2": -2.39, "asymmetry": 0.21}, "P2": {"Vzz_1e21_V_per_m2": 2.12, "asymmetry": 0.85}, "O1": {"Vzz_1e21_V_per_m2": 8.72, "asymmetry": 0.42, "isotope": "17O", "quadrupole_coupling_size_MHz": 5.4, "highest_NQR_line_MHz": 1.57}, "O2": {"Vzz_1e21_V_per_m2": -10.7, "asymmetry": 0.9, "isotope": "17O", "quadrupole_coupling_size_MHz": 6.61, "highest_NQR_line_MHz": 1.78}, "O3": {"Vzz_1e21_V_per_m2": -11.9, "asymmetry": 0.81, "isotope": "17O", "quadrupole_coupling_size_MHz": 7.34, "highest_NQR_line_MHz": 2.0}, "O4": {"Vzz_1e21_V_per_m2": 9.03, "asymmetry": 0.46, "isotope": "17O", "quadrupole_coupling_size_MHz": 5.59, "highest_NQR_line_MHz": 1.62}, "O5": {"Vzz_1e21_V_per_m2": 8.56, "asymmetry": 0.38, "isotope": "17O", "quadrupole_coupling_size_MHz": 5.3, "highest_NQR_line_MHz": 1.55}, "O6": {"Vzz_1e21_V_per_m2": 8.9, "asymmetry": 0.51, "isotope": "17O", "quadrupole_coupling_size_MHz": 5.51, "highest_NQR_line_MHz": 1.58}, "O7": {"Vzz_1e21_V_per_m2": 8.86, "asymmetry": 0.53, "isotope": "17O", "quadrupole_coupling_size_MHz": 5.48, "highest_NQR_line_MHz": 1.57}, "O8": {"Vzz_1e21_V_per_m2": 7.37, "asymmetry": 0.13, "isotope": "17O", "quadrupole_coupling_size_MHz": 4.56, "highest_NQR_line_MHz": 1.36}}}, "structure": {"cell": {"a": 8.97, "b": 7.781, "c": 10.087}, "sites": [["Co", "4a", 0.0944, 0.1257, 0], ["Co", "4a", 0.0925, 0.1315, 0.3557], ["H", "4a", 0.0139, 0.7323, 0.1783], ["H", "4a", 0.044, 0.5827, 0.5163], ["H", "4a", 0.0641, 0.4011, 0.2109], ["H", "4a", 0.1307, 0.4686, 0.0059], ["H", "4a", 0.1368, 0.4576, 0.3493], ["H", "4a", 0.2207, 0.742, 0.7594], ["P", "4a", 0.0918, 0.1359, 0.6772], ["P", "4a", 0.2471, 0.7664, 0.8953], ["O", "4a", 0.0068, 0.9625, 0.6757], ["O", "4a", 0.0573, 0.387, 0.0457], ["O", "4a", 0.0596, 0.3857, 0.308], ["O", "4a", 0.1105, 0.8747, 0.4048], ["O", "4a", 0.1126, 0.8646, 0.9511], ["O", "4a", 0.1858, 0.1568, 0.8031], ["O", "4a", 0.1861, 0.1644, 0.5524], ["O", "4a", 0.23, 0.5909, 0.4589]], "relaxed_in": "r²SCAN+U+rVV10 (U = 2.3 eV on Co)", "starting_structure": "a measured one from the Crystallography Open Database"}, "ground_state": {"method": "r²SCAN+U+rVV10", "program": "dft", "energy_above_hull_meV_per_atom": 11, "magnetic_order": "antiferromagnetic"}, "notes_on_the_results": {"notes": ["By Löwdin's projections, Co1's d orbitals hold 7.21 electrons, and dxy + dx²−y² − (dxz + dyz)/2 − dz² is +0.36, with z along the axis of Vzz; Co2's d orbitals hold 7.21 electrons, and dxy + dx²−y² − (dxz + dyz)/2 − dz² is +0.36, with z along the axis of Vzz. These counts move charge from anions to cations, so they compare only between sites with like neighbours, and to about 0.03 electron. A positive imbalance makes Vzz more positive, but uneven p orbitals, which aren't counted, often outweigh it.", "Where the asymmetry is near 1, Vzz's sign and axis say little.", "The remaining notes are on the crystal's structure and ground state.", "The lowest calculated mixture of competing phases rests on the fitted energy of Co, with which that metal's compounds are usually off by 0.1 eV for each of its atoms, and seldom by over 0.3. Alloys and other metal-rich compounds of Co are left out in r²SCAN+U+rVV10, and one of them might lower the mixture.", "The electrons with a U may settle in several states, and this is the lowest that a search found in this cell."]}, "run_times": {"this_property": ["r²SCAN+U+rVV10 single point with electric field gradients (72 atoms, 72 k-points, spin-polarised): 6.0 min on 16 vCPUs (AMD EPYC).", "r²SCAN+U+rVV10 single point (72 atoms, 72 k-points, spin-polarised): 6.3 min on 16 vCPUs (AMD EPYC).", "Together these used 3.3 vCPU-hours."]}}